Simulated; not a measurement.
{"material": "TiCu on N-terminated diamond(001)", "family": "contacts to diamond", "design": {"semiconductor": "diamond", "face": "(001)", "contact": "TiCu", "termination": "N"}, "name": "TiCu on N-terminated diamond(001)", "semiconductor": "diamond", "semiconductor_face": "(001)", "contact": "TiCu", "contact_structure": "relaxed from COD 1524654", "contact_space_group": "P4/nmm", "spin": "none, so any magnetic order is left out", "terminating_element": "N", "segregated_element": null, "method": "Periodic cells of alternating semiconductor and contact, each with two interfaces and its own orientation of the contact, which takes the strain. The learned potential PET-MAD chose each cell's endings and arrangement. Our DFT code then relaxed all but the semiconductor's middle in r²SCAN (PAW, 480 eV). A barrier joins r²SCAN's Fermi level to the bulk's HSE06 band edges through the electrostatic potential in that middle, with spin–orbit coupling in the valence edge. It and the interface energy are means of the cell's two interfaces. The interface energy is against the bulk semiconductor and the strained contact, whose strain energy is the learned potential's, at the chemical potentials given, which are in the middle of any range that is left free, and against the pure element for any added atoms. That with no reservoir has each cell at the potentials that favour it least, of those that the two crystals allow. A relaxation has settled once its forces are under 0.12 eV/Å and the next step promises under 0.03 eV, or once they are under 0.35 eV/Å and two steps have gained under 0.03 eV.", "check_against_measurements": {"summary": "This method failed its comparison with measurements on such contacts. Against published hole barriers of 38 contacts on bare or terminated diamond, it was 0.62 eV off (root mean square), and 0.31 eV too high on average. The difference between two contacts or terminations was 0.66 eV off, which ties with the 0.67 eV of predicting none. Compounds and interface energies are unchecked. That comparison came before terminated faces were made to keep their order, and a rerun of most of those cases was no better. The calculated gap is 5.30 eV, against a measured 5.47 (as quoted by Baumann and Nemanich, Journal of Applied Physics 83, 2072, 1998). So these values are this method's, and aren't known to be a real contact's.", "properties": {}}, "notes": ["with one cell, the barrier is that of the arrangement found, and another search could give a different one", "every interface is clean and at 0 K; the search lets the outer 3 to 4 Å of each crystal mix, which for a reactive metal can take up most or all of the contact, as that may be only 11 Å thick", "the search is short and can miss the lowest arrangement, and the barriers have no image lowering or band bending", "the k-mesh is shifted to leave out the zone's centre, so states at a band's very edge aren't sampled; a negative barrier means that the Fermi level lies in the band, and its size is rough", "VASP supplied the band edges' small steps from the k-mesh to the true extrema, and the spin–orbit shift", "each face has one terminating atom for each of its outer atoms, and the search favoured arrangements that keep that layer on it under the contact"], "electron_barrier_eV": 3.75, "hole_barrier_eV": 1.54, "hse06_band_gap_eV": 5.3, "interface_energy_J_per_m2": 1.64, "interface_energy_with_no_reservoir_J_per_m2": 1.64, "values_are": "means over the cells", "cells_without_a_result": 0, "barrier_standard_error_eV": 0.2, "barrier_standard_error_is": "from the difference between a cell's two interfaces", "chemical_potentials_against_the_elements_eV": {"C": 0.0, "Ti": -0.15, "Cu": -0.15}, "cells": [{"contact_face": "(001)", "contact_strains_percent": [2.7, 2.7], "area_angstrom2": 50.7, "formula": "C144Cu30N16Ti30", "electron_barrier_eV": 3.75, "hole_barrier_eV": 1.54, "interface_energy_J_per_m2": 1.64, "rough_electron_barriers_at_the_semiconductors_upper_and_lower_faces_from_the_field_in_its_middle_eV": [3.55, 3.95], "k_mesh": [4, 4, 1], "largest_force_eV_per_angstrom": 0.276, "relaxation_settled": true, "thickest_mixed_layer_angstrom": 0.0, "contact_atoms": 60, "contact_atoms_over_3.6_angstrom_from_the_semiconductors": 49, "structure_from_the_learned_potential": {"lattice_angstrom": [[5.035, 5.035, 0.0], [-5.035, 5.035, 0.0], [-0.828, -1.098, 35.49]], "species": ["Cu", "Cu", "Cu", "Cu", "Cu", "Cu", "Cu", "Cu", "Cu", "Cu", "Ti", "Ti", "Ti", "Ti", "Ti", "N", "N", "N", "N", "N", "N", "N", "N", "C", "C", "C", "C", "C", "C", "C", "C", "C", "C", "C", "C", "C", "C", "C", "C", "C", "C", "C", "C", "C", "C", "C", "C", "C", "C", "C", "C", "C", "C", "C", "C", "C", "C", "C", "C", "C", "C", "C", "C", "C", "C", "C", "C", "C", "C", "C", "C", "C", "C", "C", "C", "C", "C", "C", "C", "C", "C", "C", "C", "C", "C", "C", "C", "C", "C", "C", "C", "C", "C", "C", "C", "C", "C", "C", "C", "C", "C", "C", "C", "C", "C", "C", "C", "C", "C", "C", "C", "C", "C", "C", "C", "C", "C", "C", "C", "C", "C", "C", "C", "C", "C", "C", "C", "C", "C", "C", "C", "C", "C", "C", "C", "C", "C", "C", "C", "C", "C", "C", "C", "C", "C", "C", "C", "C", "C", "C", "C", "C", "C", "C", "C", "C", "C", "C", "C", "C", "C", "C", "C", "C", "C", "C", "C", "N", "N", "N", "N", "N", "N", "N", "N", "Ti", "Ti", "Ti", "Ti", "Ti", "Cu", "Cu", "Cu", "Cu", "Cu", "Cu", "Cu", "Cu", "Cu", "Cu", "Ti", "Ti", "Ti", "Ti", "Ti", "Ti", "Ti", "Ti", "Ti", "Ti", "Cu", "Cu", "Cu", "Cu", "Cu", "Cu", "Cu", "Cu", "Cu", "Cu", "Ti", "Ti", "Ti", "Ti", "Ti", "Ti", "Ti", "Ti", "Ti", "Ti"], "cartesian_positions_angstrom": [[3.939, 5.858, -13.01], [1.059, 7.032, -13.035], [-2.13, 7.835, -13.032], [-0.044, 3.734, -12.985], [-2.92, 4.687, -12.826], [-0.198, 8.88, -11.946], [0.952, 1.669, -11.871], [-0.712, 5.916, -11.853], [1.878, 5.075, -11.788], [-2.114, 2.523, -11.534], [-0.108, 3.645, -10.376], [2.726, 3.077, -10.388], [-2.535, 5.364, -10.14], [4.54, 5.471, -9.916], [0.519, 7.546, -9.826], [-1.211, 2.146, -9.545], [-3.884, 4.332, -9.284], [1.276, 3.74, -8.864], [-1.296, 4.135, -8.836], [-1.233, 6.413, -8.8], [1.181, 1.368, -8.802], [-1.201, 8.694, -8.77], [1.301, 6.169, -8.756], [-1.32, 2.791, -8.238], [-3.78, 5.138, -8.04], [1.294, 4.973, -8.023], [3.818, 4.893, -8.01], [1.24, 2.554, -7.993], [-1.225, 5.193, -7.948], [1.224, 7.334, -7.938], [-1.267, 7.54, -7.911], [2.51, 7.584, -7.218], [-0.033, 2.563, -7.176], [2.555, 5.0, -7.135], [0.007, 10.043, -7.126], [-2.519, 5.089, -7.104], [0.022, 5.051, -7.081], [2.497, 2.527, -7.068], [-0.002, 7.511, -7.047], [-2.521, 3.788, -6.267], [-0.031, 1.264, -6.273], [2.552, 6.298, -6.278], [-0.011, 3.786, -6.236], [0.027, 8.798, -6.212], [2.522, 3.775, -6.204], [-2.546, 6.307, -6.199], [0.004, 6.278, -6.176], [1.271, 8.807, -5.344], [-1.266, 3.77, -5.352], [3.778, 6.296, -5.364], [1.236, 1.27, -5.342], [1.278, 6.294, -5.344], [1.256, 3.779, -5.328], [-1.251, 8.81, -5.326], [-1.268, 6.281, -5.311], [-1.264, 2.515, -4.46], [-3.78, 5.037, -4.455], [3.778, 5.036, -4.455], [1.265, 5.036, -4.446], [1.252, 2.52, -4.448], [1.273, 7.548, -4.452], [-1.268, 5.026, -4.444], [-1.255, 7.55, -4.442], [0.0, 0.0, -3.561], [0.0, 2.518, -3.561], [-2.518, 2.518, -3.561], [-2.518, 5.036, -3.561], [2.518, 2.518, -3.561], [2.518, 5.036, -3.561], [0.0, 5.036, -3.561], [0.0, 7.553, -3.561], [0.0, 1.259, -2.67], [0.0, 3.777, -2.67], [-2.518, 3.777, -2.67], [-2.518, 6.294, -2.67], [2.518, 3.777, -2.67], [2.518, 6.294, -2.67], [0.0, 6.294, -2.67], [0.0, 8.812, -2.67], [-3.777, 3.777, -1.78], [1.259, 1.259, -1.78], [-1.259, 1.259, -1.78], [-1.259, 3.777, -1.78], [-1.259, 6.294, -1.78], [3.777, 3.777, -1.78], [1.259, 3.777, -1.78], [1.259, 6.294, -1.78], [-3.777, 5.036, -0.89], [1.259, 2.518, -0.89], [-1.259, 2.518, -0.89], [-1.259, 5.036, -0.89], [-1.259, 7.553, -0.89], [3.777, 5.036, -0.89], [1.259, 5.036, -0.89], [1.259, 7.553, -0.89], [-2.518, 2.518, 0.0], [-2.518, 5.036, 0.0], [0.0, 0.0, 0.0], [0.0, 2.518, 0.0], [0.0, 5.036, 0.0], [0.0, 7.553, 0.0], [2.518, 2.518, 0.0], [2.518, 5.036, 0.0], [-2.518, 3.777, 0.89], [-2.518, 6.294, 0.89], [0.0, 1.259, 0.89], [0.0, 3.777, 0.89], [0.0, 6.294, 0.89], [0.0, 8.812, 0.89], [2.518, 3.777, 0.89], [2.518, 6.294, 0.89], [-1.259, 1.259, 1.78], [-1.259, 3.777, 1.78], [-3.777, 3.777, 1.78], [1.259, 1.259, 1.78], [1.259, 3.777, 1.78], [1.259, 6.294, 1.78], [-1.259, 6.294, 1.78], [3.777, 3.777, 1.78], [-1.259, 2.518, 2.67], [-1.259, 5.036, 2.67], [-3.777, 5.036, 2.67], [1.259, 2.518, 2.67], [1.259, 5.036, 2.67], [1.259, 7.553, 2.67], [-1.259, 7.553, 2.67], [3.777, 5.036, 2.67], [0.0, 0.0, 3.561], [0.0, 2.518, 3.561], [-2.518, 2.518, 3.561], [-2.518, 5.036, 3.561], [2.518, 2.518, 3.561], [2.518, 5.036, 3.561], [0.0, 5.036, 3.561], [0.0, 7.553, 3.561], [0.007, 3.774, 4.445], [-2.522, 3.764, 4.438], [-0.004, 1.266, 4.445], [2.506, 6.302, 4.454], [2.52, 3.773, 4.45], [-0.001, 8.809, 4.443], [0.009, 6.299, 4.474], [-2.504, 6.302, 4.454], [-1.268, 3.754, 5.308], [-3.766, 6.308, 5.307], [-3.785, 3.773, 5.332], [3.755, 6.307, 5.332], [1.27, 3.772, 5.342], [-1.229, 6.292, 5.365], [3.778, 3.785, 5.353], [1.255, 6.303, 5.391], [-3.782, 5.056, 6.155], [-1.258, 4.989, 6.185], [3.745, 5.064, 6.207], [-1.26, 2.524, 6.228], [1.283, 2.508, 6.215], [1.252, 5.026, 6.264], [-1.239, 7.562, 6.284], [1.261, 7.587, 6.294], [-2.529, 5.022, 7.026], [-0.027, 0.098, 7.043], [-0.014, 4.857, 7.074], [0.01, 2.468, 7.122], [-2.503, 7.523, 7.144], [2.523, 5.037, 7.157], [-2.502, 2.548, 7.148], [0.027, 7.734, 7.254], [0.039, 3.683, 7.902], [-0.001, 9.059, 7.909], [-2.453, 6.222, 7.902], [0.006, 1.278, 7.91], [2.505, 6.297, 7.942], [-2.492, 3.875, 7.988], [2.555, 3.722, 8.035], [0.005, 6.968, 8.502], [-0.926, 5.191, 8.883], [-3.867, 5.282, 9.111], [-0.97, 8.323, 9.557], [1.647, 6.712, 9.588], [1.228, 3.63, 9.586], [-2.668, 6.761, 10.946], [-0.998, 2.718, 11.024], [3.096, 5.018, 11.099], [1.132, 8.747, 11.111], [0.17, 5.481, 11.185], [0.266, 0.793, 12.045], [-1.946, 4.716, 12.198], [-0.826, 7.74, 12.265], [1.236, 3.58, 12.278], [2.059, 6.834, 12.348], [-0.855, 2.712, 13.626], [3.184, 4.739, 13.661], [-2.844, 6.699, 13.667], [1.115, 8.803, 13.711], [0.135, 5.719, 13.713], [0.139, 0.72, 15.366], [-0.87, 7.755, 15.373], [-1.865, 4.714, 15.371], [2.166, 6.753, 15.361], [1.165, 3.7, 15.352], [-0.854, 2.718, 16.745], [3.159, 4.734, 16.737], [-2.875, 6.735, 16.748], [1.152, 8.768, 16.741], [0.162, 5.734, 16.736], [0.135, 0.695, 18.014], [-0.864, 7.755, 18.017], [-1.849, 4.736, 18.016], [2.172, 6.75, 18.01], [1.145, 3.723, 18.012], [-0.855, 2.711, 19.4], [3.148, 4.73, 19.385], [-2.891, 6.74, 19.395], [1.177, 8.751, 19.38], [0.152, 5.749, 19.394], [0.145, 0.637, 21.067], [-0.864, 7.789, 21.03], [-1.863, 4.741, 21.087], [2.193, 6.753, 21.105], [1.114, 3.729, 21.107]]}, "structure_relaxed_in_r2scan": {"lattice_angstrom": [[5.035, 5.035, 0.0], [-5.035, 5.035, 0.0], [-0.859, -1.168, 35.526]], "species": ["Cu", "Cu", "Cu", "Cu", "Cu", "Cu", "Cu", "Cu", "Cu", "Cu", "Ti", "Ti", "Ti", "Ti", "Ti", "N", "N", "N", "N", "N", "N", "N", "N", "C", "C", "C", "C", "C", "C", "C", "C", "C", "C", "C", "C", "C", "C", "C", "C", "C", "C", "C", "C", "C", "C", "C", "C", "C", "C", "C", "C", "C", "C", "C", "C", "C", "C", "C", "C", "C", "C", "C", "C", "C", "C", "C", "C", "C", "C", "C", "C", "C", "C", "C", "C", "C", "C", "C", "C", "C", "C", "C", "C", "C", "C", "C", "C", "C", "C", "C", "C", "C", "C", "C", "C", "C", "C", "C", "C", "C", "C", "C", "C", "C", "C", "C", "C", "C", "C", "C", "C", "C", "C", "C", "C", "C", "C", "C", "C", "C", "C", "C", "C", "C", "C", "C", "C", "C", "C", "C", "C", "C", "C", "C", "C", "C", "C", "C", "C", "C", "C", "C", "C", "C", "C", "C", "C", "C", "C", "C", "C", "C", "C", "C", "C", "C", "C", "C", "C", "C", "C", "C", "C", "C", "C", "C", "C", "N", "N", "N", "N", "N", "N", "N", "N", "Ti", "Ti", "Ti", "Ti", "Ti", "Cu", "Cu", "Cu", "Cu", "Cu", "Cu", "Cu", "Cu", "Cu", "Cu", "Ti", "Ti", "Ti", "Ti", "Ti", "Ti", "Ti", "Ti", "Ti", "Ti", "Cu", "Cu", "Cu", "Cu", "Cu", "Cu", "Cu", "Cu", "Cu", "Cu", "Ti", "Ti", "Ti", "Ti", "Ti", "Ti", "Ti", "Ti", "Ti", "Ti"], "cartesian_positions_angstrom": [[3.949, 5.846, -12.975], [1.034, 7.037, -13.031], [-2.173, 7.964, -13.064], [-0.072, 3.83, -12.981], [-2.942, 4.74, -12.803], [-0.184, 8.867, -11.949], [0.97, 1.758, -11.837], [-0.858, 6.118, -11.846], [1.794, 5.129, -11.756], [-2.11, 2.463, -11.492], [-0.134, 3.678, -10.369], [2.684, 3.243, -10.45], [-2.533, 5.435, -10.067], [4.594, 5.52, -9.91], [0.603, 7.531, -9.848], [-1.208, 2.146, -9.527], [-3.861, 4.323, -9.289], [1.268, 3.743, -8.885], [-1.302, 4.115, -8.826], [-1.244, 6.371, -8.784], [1.176, 1.35, -8.783], [-1.208, 8.69, -8.804], [1.306, 6.182, -8.752], [-1.323, 2.774, -8.223], [-3.784, 5.126, -8.029], [1.283, 4.978, -8.02], [3.819, 4.895, -8.03], [1.232, 2.558, -8.001], [-1.223, 5.171, -7.932], [1.225, 7.348, -7.944], [-1.275, 7.531, -7.942], [2.506, 7.579, -7.21], [-0.045, 2.566, -7.178], [2.556, 5.006, -7.153], [0.001, 10.028, -7.128], [-2.523, 5.073, -7.098], [0.024, 5.045, -7.077], [2.492, 2.528, -7.083], [-0.003, 7.509, -7.069], [-2.52, 3.781, -6.258], [-0.024, 1.263, -6.276], [2.556, 6.295, -6.278], [-0.013, 3.78, -6.232], [0.025, 8.786, -6.214], [2.522, 3.78, -6.22], [-2.543, 6.304, -6.205], [0.003, 6.286, -6.183], [1.27, 8.803, -5.339], [-1.266, 3.777, -5.349], [3.782, 6.296, -5.363], [1.24, 1.268, -5.341], [1.278, 6.295, -5.348], [1.258, 3.782, -5.338], [-1.252, 8.805, -5.336], [-1.268, 6.285, -5.316], [-1.262, 2.518, -4.46], [-3.781, 5.032, -4.454], [3.779, 5.034, -4.458], [1.266, 5.039, -4.45], [1.25, 2.523, -4.451], [1.272, 7.546, -4.45], [-1.267, 5.03, -4.443], [-1.256, 7.55, -4.442], [0.0, 0.0, -3.561], [0.0, 2.518, -3.561], [-2.518, 2.518, -3.561], [-2.518, 5.036, -3.561], [2.518, 2.518, -3.561], [2.518, 5.036, -3.561], [0.0, 5.036, -3.561], [0.0, 7.553, -3.561], [0.0, 1.259, -2.67], [0.0, 3.777, -2.67], [-2.518, 3.777, -2.67], [-2.518, 6.294, -2.67], [2.518, 3.777, -2.67], [2.518, 6.294, -2.67], [0.0, 6.294, -2.67], [0.0, 8.812, -2.67], [-3.777, 3.777, -1.78], [1.259, 1.259, -1.78], [-1.259, 1.259, -1.78], [-1.259, 3.777, -1.78], [-1.259, 6.294, -1.78], [3.777, 3.777, -1.78], [1.259, 3.777, -1.78], [1.259, 6.294, -1.78], [-3.777, 5.036, -0.89], [1.259, 2.518, -0.89], [-1.259, 2.518, -0.89], [-1.259, 5.036, -0.89], [-1.259, 7.553, -0.89], [3.777, 5.036, -0.89], [1.259, 5.036, -0.89], [1.259, 7.553, -0.89], [-2.518, 2.518, 0.0], [-2.518, 5.036, 0.0], [0.0, 0.0, 0.0], [0.0, 2.518, 0.0], [0.0, 5.036, 0.0], [0.0, 7.553, 0.0], [2.518, 2.518, 0.0], [2.518, 5.036, 0.0], [-2.518, 3.777, 0.89], [-2.518, 6.294, 0.89], [0.0, 1.259, 0.89], [0.0, 3.777, 0.89], [0.0, 6.294, 0.89], [0.0, 8.812, 0.89], [2.518, 3.777, 0.89], [2.518, 6.294, 0.89], [-1.259, 1.259, 1.78], [-1.259, 3.777, 1.78], [-3.777, 3.777, 1.78], [1.259, 1.259, 1.78], [1.259, 3.777, 1.78], [1.259, 6.294, 1.78], [-1.259, 6.294, 1.78], [3.777, 3.777, 1.78], [-1.259, 2.518, 2.67], [-1.259, 5.036, 2.67], [-3.777, 5.036, 2.67], [1.259, 2.518, 2.67], [1.259, 5.036, 2.67], [1.259, 7.553, 2.67], [-1.259, 7.553, 2.67], [3.777, 5.036, 2.67], [0.0, 0.0, 3.561], [0.0, 2.518, 3.561], [-2.518, 2.518, 3.561], [-2.518, 5.036, 3.561], [2.518, 2.518, 3.561], [2.518, 5.036, 3.561], [0.0, 5.036, 3.561], [0.0, 7.553, 3.561], [0.003, 3.771, 4.447], [-2.52, 3.765, 4.438], [-0.008, 1.268, 4.443], [2.508, 6.302, 4.459], [2.516, 3.772, 4.455], [-0.002, 8.806, 4.45], [0.008, 6.299, 4.466], [-2.505, 6.303, 4.449], [-1.263, 3.759, 5.316], [-3.771, 6.305, 5.311], [-3.784, 3.774, 5.332], [3.754, 6.301, 5.337], [1.267, 3.773, 5.351], [-1.23, 6.298, 5.358], [3.775, 3.777, 5.349], [1.253, 6.302, 5.386], [-3.792, 5.053, 6.153], [-1.248, 4.995, 6.18], [3.745, 5.055, 6.21], [-1.268, 2.516, 6.238], [1.27, 2.509, 6.231], [1.251, 5.027, 6.275], [-1.233, 7.566, 6.284], [1.261, 7.581, 6.294], [-2.528, 5.029, 7.009], [-0.03, 0.088, 7.043], [-0.012, 4.856, 7.086], [-0.002, 2.473, 7.136], [-2.502, 7.535, 7.14], [2.527, 5.043, 7.165], [-2.506, 2.535, 7.161], [0.028, 7.724, 7.262], [0.031, 3.688, 7.925], [0.005, 9.044, 7.906], [-2.452, 6.225, 7.9], [0.023, 1.261, 7.916], [2.508, 6.306, 7.966], [-2.513, 3.9, 7.985], [2.561, 3.725, 8.042], [-0.029, 6.967, 8.513], [-0.944, 5.225, 8.877], [-3.859, 5.193, 9.052], [-0.961, 8.343, 9.596], [1.633, 6.632, 9.623], [1.241, 3.633, 9.592], [-2.706, 6.682, 10.947], [-1.053, 2.758, 11.029], [2.931, 4.918, 11.126], [1.18, 8.737, 11.095], [0.069, 5.455, 11.186], [0.141, 0.721, 12.035], [-1.98, 4.694, 12.258], [-0.876, 7.773, 12.242], [1.14, 3.552, 12.285], [2.017, 6.789, 12.352], [-0.914, 2.659, 13.655], [3.125, 4.718, 13.695], [-2.916, 6.687, 13.681], [1.043, 8.781, 13.722], [0.091, 5.704, 13.732], [0.077, 0.698, 15.374], [-0.931, 7.728, 15.368], [-1.923, 4.684, 15.353], [2.108, 6.733, 15.352], [1.097, 3.665, 15.348], [-0.92, 2.691, 16.77], [3.094, 4.705, 16.756], [-2.929, 6.704, 16.767], [1.092, 8.74, 16.758], [0.097, 5.707, 16.751], [0.082, 0.665, 18.049], [-0.921, 7.734, 18.045], [-1.914, 4.71, 18.045], [2.109, 6.724, 18.031], [1.086, 3.69, 18.04], [-0.922, 2.684, 19.462], [3.088, 4.719, 19.436], [-2.954, 6.72, 19.447], [1.128, 8.718, 19.439], [0.102, 5.728, 19.441], [0.082, 0.617, 21.102], [-0.913, 7.759, 21.046], [-1.923, 4.722, 21.11], [2.141, 6.712, 21.156], [1.062, 3.726, 21.104]]}}], "run_times": ["structure search with the learned potential PET-MAD (220 atoms): 1,942 s on 16 vCPUs (AMD EPYC).", "r²SCAN relaxation in our DFT code (220 atoms): 397 s on 16 vCPUs (AMD EPYC).", "r²SCAN single point in our DFT code (220 atoms): 2,420 s on 16 vCPUs (Intel Xeon)."]}